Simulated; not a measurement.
{"film": "organosilicate glass (SiCOH) with one methyl group to three Si", "guest": "Mg", "charge": "+2", "method": "Plane-wave PAW DFT in our DFT code, at Γ, in fixed periodic cells with one added atom of the guest. Many starts were proposed by a learned potential, and r²SCAN found every structure here, with a cutoff of 330 eV, coarse grids and a held total spin. Energies are single points at those structures, with a free spin and the program's search for lower electronic states, in r²SCAN, r²SCAN+rVV10 and PBEsol at 570 eV, and in HSE06 and DD-PBE0 at 510 eV. (The cutoffs are smooth, and the program's warnings quote their upper ends, 10% higher.) Another method may prefer another site, spin or path than r²SCAN's. DD-PBE0 is PBE0 with 1/ε∞ of exact exchange, here 0.48. A full shell with a wide gap was tested for a magnetic state only in r²SCAN. There is no spin–orbit coupling, and no thermal or zero-point term. A cell's highest filled and lowest empty Kohn–Sham levels are given where they lie at the guest, shifted for its images, which can put them outside the gap.", "cells": "The film is modelled by 5 periodic cells, with no surface, which were chosen from 12 for a low energy and a wide gap. Each was built from chosen groups, with no dangling bond, by Wooten, Winer and Weaire's bond switching on our own rough springs, at a chosen 1.72 g/cm³, so its chemistry is assumed, and a deposited film has more defects. The learned potential PET-MAD-S 1.6 then relaxed each, with or without a brief anneal, and kept whichever of 60 or more local disturbances lowered it, and r²SCAN+rVV10 relaxed it to zero stress. This record uses 3 of them.", "check_against_measurements": "This film and charge haven't been checked. In the method's main check, which it missed, singly charged ions' barriers in SiO₂ and As₂Se₃ were about a quarter too low. Six looser comparisons were from 56% too low to 31% too high, and four disputed or doubtful measurements were missed by factors of 2 to 9.", "known_errors": "Cells' barriers scatter by a median 21% of their mean. A missed chain leaves a barrier too high, and a missed site too low. Searched twice as hard from another seed, 11 barriers under 2.8 eV moved by a mean of 7% (37% at worst). Higher ones are usually too high: 11 moved by a mean of 12% (39% at worst), mostly downwards. The RPA, at r²SCAN's structures, differed from 113 full shells' barriers by a mean of 4%, and VASP's r²SCAN from 14 barriers by 1%. In cells four times as large, 9 barriers at charge +1 moved by a mean of 1.4%, and 3 other saddles weren't found again. Real films have rarer and deeper traps, and other defects, than a few small cells do.", "film_alone": {"atoms_in_a_cell": {"Si": 30, "C": 10, "O": 55, "H": 30}, "density_g_per_cm3": 1.79, "r²SCAN_permittivity_at_Γ_as_a_median_of_three_cells": {"static": 3.27, "optical": 2.07}, "gap_at_Γ_eV": {"r²SCAN": 6.36, "r²SCAN+rVV10": 6.22, "PBEsol": 5.68, "HSE06": 7.25, "DD-PBE0": 10.12}}, "definitions": "A cell's barrier is the highest top on the lowest chain of hops found that takes the guest from its lowest site to a site at least 10 Å away, and counts from the lowest site. The search, in r²SCAN, pulled the guest from the low sites in many directions, ran elastic bands between some of them, converged the saddles that mattered, and relaxed to both sides of each. The other methods were run only at the first site and r²SCAN's one or two highest tops, so they can miss their own highest. It's that atom's own barrier, with no field and no other defect. The charge is the whole cell's, and the barrier has no correction for its images. The film's strain energy is that of its atoms as they stand, with the guest taken away, over the untouched film. Its lasting change compares the last site with the first, each emptied and relaxed. Two of the film's atoms count as bonded up to 0.33 Å over their covalent radii's sum, unless both are Si, Ge, B or P and they share two or more N, O or C neighbours. A bond is listed as broken or made only if their distance also changes by over 0.5 Å, and a metal's contacts with metals, Si or Ge aren't listed.", "this_charge's_mean_energy_over_the_stablest_at_mid-gap_eV": {"r²SCAN": 0.0, "HSE06": 0.0}, "mean_barrier_eV": {"r²SCAN+rVV10": 1.78, "PBEsol": 1.65, "HSE06": 1.71, "DD-PBE0": 1.74}, "methods_spread_percent_of_r²SCAN's": 7, "methods_agree_on_the_cells'_order": true, "rates": {"about": "log₁₀ of the rate a second of such a move, from each method's mean barrier, with an assumed prefactor of 10¹³ a second, no field, and the film and the charge unchanged. An error of 0.2 eV is 1.5 powers of ten at 400 °C.", "100 °C": {"r²SCAN": -10.8, "r²SCAN+rVV10": -11.0, "PBEsol": -9.3, "HSE06": -10.1, "DD-PBE0": -10.5, "r²SCAN's_slowest_and_fastest_cells": [-16.1, -7.2]}, "400 °C": {"r²SCAN": -0.2, "r²SCAN+rVV10": -0.3, "PBEsol": 0.6, "HSE06": 0.2, "DD-PBE0": 0.0, "r²SCAN's_slowest_and_fastest_cells": [-3.2, 1.8]}}, "by_cell": {"cell 1": {"search": "251 pulls and 7 bands met 111 sites and 29 converged saddles, in 10,138 force calls, of which the last 3,928 gained little or nothing.", "barrier_eV": {"r²SCAN": 1.49, "r²SCAN+rVV10": 1.52, "PBEsol": 1.41, "HSE06": 1.43, "DD-PBE0": 1.45}, "r²SCAN": {"lowest_site": {"film's_bonds_changed": "none", "neighbours_Å": "O 2.11, O 2.13, O 2.15, O 2.15, O 2.17", "guest's_Bader_charge_e": 1.79, "cell's_moment_μB": 0, "film's_strain_energy_eV": 2.26}, "highest_top": {"distance_from_the_lowest_site_Å": 4.6, "film's_bonds_changed_since_then": "none", "neighbours_Å": "O 2.02, O 2.06, O 2.20, O 2.42, O 2.48, O 2.65", "guest's_Bader_charge_e": 1.79, "cell's_moment_μB": 0, "lowest_empty_level": {"over_the_film's_valence_edge_eV": 3.16, "share_on_the_guest": 0.38}, "film's_strain_energy_eV": 2.15, "atoms_within_3.6_Å_of_the_guest_xyz": "O -1.92 -0.30 0.56; O 1.12 -1.23 1.21; O 1.50 -1.06 -1.22; O 2.27 0.78 0.27; O -0.56 1.16 2.13; Si 2.35 -0.85 0.18; H -0.94 2.36 -0.52; O -1.01 -2.41 -0.46; Si -2.03 1.18 1.39; Si -1.97 -2.00 0.79; C -1.88 2.44 0.06; Si 0.42 -1.89 2.59; O -1.11 -2.23 2.14; Si 1.21 -1.44 -2.84"}, "hops": [{"top_eV": 1.34, "top_is": "the highest point of a pull or a band, as no saddle converged", "neighbours_at_the_top_Å": "O 2.01, O 2.06, H 2.27, O 2.30", "next_site_eV": 0.99, "neighbours_there_Å": "O 2.03, O 2.05, O 2.08, O 2.42", "guest_moves_Å": 2.8, "film's_largest_move_Å": 1.3}, {"top_eV": 1.29, "neighbours_at_the_top_Å": "O 2.03, O 2.06, O 2.20, O 2.34, O 2.66", "next_site_eV": 0.99, "neighbours_there_Å": "O 2.01, O 2.04, O 2.06, O 2.10, O 2.23", "guest_moves_Å": 1.8, "film's_largest_move_Å": 0.6}, {"top_eV": 1.49, "neighbours_at_the_top_Å": "O 2.02, O 2.06, O 2.20, O 2.42, O 2.48, O 2.65", "next_site_eV": 0.48, "neighbours_there_Å": "O 2.02, O 2.04, O 2.13, O 2.14, O 2.27", "guest_moves_Å": 3.7, "film's_largest_move_Å": 0.7, "lesser_sites_passed": 1}, {"top_eV": 1.25, "neighbours_at_the_top_Å": "O 1.97, O 2.01, O 2.06, O 2.13, O 2.64", "next_site_eV": 0.55, "neighbours_there_Å": "O 2.02, O 2.04, O 2.09, O 2.17, O 2.21, O 2.31", "guest_moves_Å": 4.9, "film's_largest_move_Å": 0.6, "lesser_sites_passed": 4}, {"top_eV": 0.9, "neighbours_at_the_top_Å": "O 2.09, O 2.09, O 2.11, O 2.20, O 2.39, O 2.50", "next_site_eV": 0.0, "neighbours_there_Å": "O 2.11, O 2.13, O 2.15, O 2.15, O 2.17", "guest_moves_Å": 2.2, "film's_largest_move_Å": 1.3}], "film's_bonds_changed_at_the_end": "none", "lasting_change_in_the_film_eV": 0.0}}, "cell 2": {"search": "150 pulls and 3 bands met 56 sites and 12 converged saddles, in 5,576 force calls, of which the last 3,852 gained little or nothing.", "barrier_eV": {"r²SCAN+rVV10": 2.2, "PBEsol": 1.99, "HSE06": 2.04, "DD-PBE0": 2.07}, "r²SCAN": {"lowest_site": {"film's_bonds_changed": "none", "guest's_Bader_charge_e": 1.79, "cell's_moment_μB": 0, "film's_strain_energy_eV": 2.22, "atoms_within_3.6_Å_of_the_guest_xyz": "O 1.17 -1.69 -0.36; O -1.61 -1.09 0.76; O 1.54 0.51 -1.35; O -1.29 -0.57 -1.62; O 0.44 0.84 1.94; O -1.17 2.42 0.82; Si -2.56 -1.04 -0.63; Si 2.44 -0.91 -1.13; Si 0.05 2.48 1.88; Si -1.16 -2.25 1.92; Si 1.25 1.48 -2.70; O -0.28 -1.42 3.00; Si 0.44 -0.04 3.38; Si 0.83 -3.30 -0.10; Si -0.93 -0.49 -3.25; O -0.09 0.88 -3.38; O -0.16 -3.29 1.19"}, "highest_top": {"distance_from_the_lowest_site_Å": 9.2, "film's_bonds_changed_since_then": "none", "neighbours_Å": "O 2.01, O 2.02, O 2.05, O 2.05, O 2.30, O 2.40, O 2.65", "guest's_Bader_charge_e": 1.76, "cell's_moment_μB": 0, "film's_strain_energy_eV": 2.85, "atoms_within_3.6_Å_of_the_guest_xyz": "O -0.13 1.03 1.73; O -1.29 -1.06 1.15; O -0.94 -1.22 -1.35; O 1.28 1.58 -0.25; O -1.63 1.13 -1.17; O 2.07 -0.67 -1.01; Si -1.05 0.13 -2.36; Si 1.85 0.83 -1.61; Si -0.71 -0.30 2.52; O 0.51 0.64 -2.52; Si -1.84 -1.99 -0.12; Si 0.99 2.20 1.30; O 0.60 -1.06 2.99"}, "hops": [{"top_eV": 0.76, "top_is": "the highest point of a pull or a band, as no saddle converged", "neighbours_at_the_top_Å": "O 2.05, O 2.08, O 2.08, O 2.48", "next_site_eV": 0.44, "guest_moves_Å": 1.2, "film's_largest_move_Å": 1.6}, {"top_eV": 0.87, "neighbours_at_the_top_Å": "O 1.98, O 1.99, O 2.02", "next_site_eV": 0.57, "neighbours_there_Å": "O 2.02, O 2.05, O 2.06, O 2.12", "guest_moves_Å": 2.5, "film's_largest_move_Å": 1.0}, {"top_eV": 1.11, "neighbours_at_the_top_Å": "O 1.97, O 2.01, O 2.04", "next_site_eV": 0.65, "neighbours_there_Å": "O 2.04, O 2.07, O 2.07, O 2.20, O 2.27", "guest_moves_Å": 2.9, "film's_largest_move_Å": 0.6, "lesser_sites_passed": 1}, {"top_eV": 1.82, "next_site_eV": 0.81, "neighbours_there_Å": "O 2.01, O 2.02, O 2.06, O 2.12, O 2.53", "guest_moves_Å": 2.9, "film's_largest_move_Å": 0.9}, {"neighbours_at_the_top_Å": "O 2.01, O 2.02, O 2.05, O 2.05, O 2.30, O 2.40, O 2.65", "next_site_eV": 1.07, "neighbours_there_Å": "O 1.94, O 1.97, O 2.13, O 2.19, O 2.21, O 2.44", "guest_moves_Å": 4.0, "film's_largest_move_Å": 0.8, "lesser_sites_passed": 2}], "film's_bonds_changed_at_the_end": "none", "lasting_change_in_the_film_eV": 0.0}}, "cell 3": {"search": "223 pulls and 8 bands met 102 sites and 31 converged saddles, in 10,336 force calls, of which the last 4,012 gained little or nothing.", "barrier_eV": {"r²SCAN": 1.64, "r²SCAN+rVV10": 1.61, "PBEsol": 1.53, "HSE06": 1.65, "DD-PBE0": 1.69}, "r²SCAN": {"lowest_site": {"film's_bonds_changed": "none", "neighbours_Å": "O 2.07, O 2.09, O 2.10, O 2.13, O 2.18", "guest's_Bader_charge_e": 1.78, "cell's_moment_μB": 0, "film's_strain_energy_eV": 1.96, "atoms_within_3.6_Å_of_the_guest_xyz": "O 0.92 1.85 0.08; O 1.35 -0.65 -1.46; O 0.13 -1.27 1.66; O -1.54 1.06 -1.01; O -0.67 1.06 1.78; Si -0.94 -0.37 2.60; Si 0.46 2.27 1.61; Si -0.98 1.39 -2.58; Si 2.89 0.04 -1.15; O 3.13 -0.11 0.43; O -0.47 -0.03 -3.17; Si 1.51 2.54 -1.32; Si 0.84 -0.97 -3.06; O -2.40 -0.88 2.15; O 0.31 2.35 -2.39; Si -2.85 1.92 -0.27; Si 1.08 -2.63 2.07; O 2.76 1.58 -1.64"}, "highest_top": {"distance_from_the_lowest_site_Å": 9.7, "film's_bonds_changed_since_then": "none", "neighbours_Å": "O 2.04, H 2.05, O 2.08, O 2.10, H 2.15", "guest's_Bader_charge_e": 1.78, "cell's_moment_μB": 0, "lowest_empty_level": {"over_the_film's_valence_edge_eV": 3.56, "share_on_the_guest": 0.27}, "film's_strain_energy_eV": 2.25, "atoms_within_3.6_Å_of_the_guest_xyz": "O 0.69 -1.78 -0.71; H -0.53 -0.50 1.92; O 1.45 0.48 -1.42; O -0.44 1.86 -0.87; H -1.89 -0.77 0.66; C -1.58 -0.30 1.61; Si 0.23 1.26 -2.28; O -0.76 0.03 -2.62; Si 1.98 -1.09 -1.54; O 2.87 0.02 1.50; H -2.07 -0.97 2.33; Si -1.00 3.13 0.07; Si -2.25 1.43 2.03; O -2.29 2.43 0.76; Si 0.40 -3.44 -0.38; O 0.11 3.33 1.24; O 1.41 1.69 2.80"}, "hops": [{"top_eV": 0.54, "neighbours_at_the_top_Å": "O 1.98, O 2.00, O 2.05, O 2.22, O 2.43, O 2.57", "next_site_eV": 0.12, "neighbours_there_Å": "O 2.05, O 2.21, O 2.21, O 2.22, O 2.31, O 2.44", "guest_moves_Å": 4.2, "film's_largest_move_Å": 1.2, "lesser_sites_passed": 2}, {"top_eV": 0.34, "top_is": "the highest point of a pull or a band, as no saddle converged", "neighbours_at_the_top_Å": "O 2.06, O 2.11, O 2.12, O 2.18, O 2.37", "next_site_eV": 0.1, "neighbours_there_Å": "O 2.01, O 2.08, O 2.10, O 2.11, O 2.30", "guest_moves_Å": 0.2, "film's_largest_move_Å": 1.2}, {"top_eV": 1.31, "neighbours_at_the_top_Å": "O 1.92, O 2.00, O 2.02, O 2.42, O 2.51", "next_site_eV": 0.89, "neighbours_there_Å": "O 1.98, O 2.04, O 2.04, O 2.06, H 2.23", "guest_moves_Å": 2.5, "film's_largest_move_Å": 0.8}, {"top_eV": 1.21, "neighbours_at_the_top_Å": "O 1.93, O 2.06, O 2.09, H 2.28, H 2.30", "next_site_eV": 0.43, "neighbours_there_Å": "O 2.08, O 2.09, O 2.11, O 2.13", "guest_moves_Å": 3.8, "film's_largest_move_Å": 2.2, "lesser_sites_passed": 2}, {"top_eV": 1.58, "neighbours_at_the_top_Å": "O 2.08, O 2.14, O 2.15, H 2.24", "next_site_eV": 0.44, "neighbours_there_Å": "O 2.00, O 2.05, O 2.09, O 2.28, O 2.38", "guest_moves_Å": 4.7, "film's_largest_move_Å": 1.8, "lesser_sites_passed": 2}, {"top_eV": 1.64, "neighbours_at_the_top_Å": "O 2.04, H 2.05, O 2.08, O 2.10, H 2.15", "next_site_eV": 1.07, "neighbours_there_Å": "O 2.04, O 2.06, H 2.08, H 2.10, O 2.10, O 2.55", "guest_moves_Å": 4.0, "film's_largest_move_Å": 0.9, "lesser_sites_passed": 1}], "film's_bonds_changed_at_the_end": "none", "lasting_change_in_the_film_eV": 0.0}}}, "run_times": ["further relaxations at one charge, in r²SCAN at the searches' cutoff, in our DFT code, 3 runs (126 atoms): 854 to 1,068 s each on 8 vCPUs (Intel Xeon).", "a stretch of the search for hops, in r²SCAN at the searches' cutoff, in our DFT code, 7 runs (126 atoms): 4,543 to 10,447 s each on 16 vCPUs (AMD EPYC, Intel Xeon).", "single points in r²SCAN, with the search for lower states, in our DFT code, 9 runs (125 to 126 atoms): 164 to 545 s each on 8 vCPUs (AMD EPYC, Intel Xeon).", "single points in r²SCAN, then r²SCAN+rVV10, then PBEsol, with the search for lower states, in our DFT code, 8 runs (126 atoms): 105 to 384 s each on 8 vCPUs (Intel Xeon).", "single points in HSE06, then DD-PBE0, with the search for lower states, in our DFT code, 8 runs (126 atoms): 102 to 233 s each on 16 vCPUs (AMD EPYC, Intel Xeon).", "relaxations of the film with the guest taken out, in r²SCAN at the searches' cutoff, in our DFT code, 3 runs (125 atoms): 160 to 485 s each on 4 vCPUs (AMD EPYC, Intel Xeon)."]}